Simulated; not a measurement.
{"property": "core-level binding energies and their shifts (XPS)", "surface": "hydroxylated monoclinic HfO₂(-111), with 2.3 terminal OH and 2.3 bridging OH per nm²", "species": "What this step leaves on the surface.", "step": "First ligand exchange, on hydroxylated monoclinic HfO₂(-111), with 2.3 terminal OH and 2.3 bridging OH per nm²: SiMe₃Cl binds at O–H and loses Cl as HCl", "equation": "O–H* + SiMe₃Cl → O–SiMe₃* + HCl", "notation": "A star marks what is bound to the surface. Me is methyl.", "molecules": ["SiMe₃Cl, chlorotrimethylsilane", "HCl, hydrogen chloride"], "structure_from": "r²SCAN+rVV10 in our DFT code relaxed it, after a search with a learned potential. In that functional the step's energy is -0.36 eV, where a negative one is downhill. That doesn't show that the step occurs, and the product may have lower forms.", "series": ["Core levels after a step on several surfaces: SiMe₃Cl binds at X–H and loses Cl as HCl, changing the surface", "Core levels after a step on hydroxylated monoclinic HfO₂(-111), with 2.3 terminal OH and 2.3 bridging OH per nm²: SiMe₃L binds at O–H and loses L as HL, changing the ligand L", "Core levels after a step on hydroxylated monoclinic HfO₂(-111), with 2.3 terminal OH and 2.3 bridging OH per nm²: a precursor of Si binds at O–H and loses Cl as HCl, changing the rest of the precursor"], "slab": "The slab was cut from the bulk crystal, with 3 trilayers, of which the lowest is held. Water was split on it, at places that were sought with the learned potential PET-MAD and ranked in r²SCAN+rVV10. Its back has the same ending, which is held too. Here its cell has 78 O, 36 Hf, 20 H, Si and 3 C in all, on 1.31 nm², which makes 0.76 of the added species per nm². A terminal OH can lean over to bridge two Hf at almost no change of energy, so an adsorbate can move it. On the like face of ZrO₂ every OH is bridging.", "definition": "A binding energy is the energy that takes one electron out of that atom's core shell, with the other electrons relaxed and the nuclei held, as in the main line of an X-ray photoelectron spectrum (XPS). It counts from the clean face's vacuum level, with the substrate's own lines held where they are on the clean face, as spectra are aligned in practice. A measured spectrum counts from the sample's Fermi level, and so lies several eV lower, so it's the distances between the lines here, the substrate's included, that compare with one. A shift is this line less the other, so that a positive one is a higher binding energy. Its initial-state part is the change in the depth of the shell's Kohn–Sham level without a hole, and its final-state part is the rest, which is negative where the hole is better screened. Satellites, multiplets and vibrations are left out.", "method": "Plane-wave PAW DFT in VASP 6.6.1, in r²SCAN, HSE06 and PBEsol, all on that one structure, with a cutoff of 450 eV, real-space projectors, Gaussian smearing of 0.05 eV, the Γ point, and the Coulomb kernel cut off across the vacuum. The PAW files are O, Hf_sv_GW, H, Si_GW and C. Each energy is the difference of two self-consistent total energies, with and without the hole (ΔSCF). The hole is spherical and has no spin, and the rest of the core is frozen. The runs have no spin. The electron leaves the slab. Our own classical correction turns the thin slab, with a hole in every cell, into a thick solid with one hole. It treats the hole as a charge in a layered dielectric (after Komsa and Pasquarello, Phys. Rev. Lett. 110, 095505, 2013), whose permittivity is the slab's own answer to a field in r²SCAN. With a hole the bands' fillings are held, with few or no empty bands, so VASP's warnings of too few bands and of their order are expected. The energy is minimised until a step gains under 3 meV, or for at most 16 steps (twice, if those still gain over 30), in PBEsol from the ground state's orbitals, and then in each other functional from the last one's. That aims at the state which grows out of the ground state, though where the hole pulls an empty level down, electrons can drift into it. Charges are Bader's, from critic2, and count the hole's own. They're only a rough guide to a shift, since a hole makes its atom's basin swell, and the border between two atoms of one element moves easily. So a species' gain of Bader electrons overstates what the hole draws from the slab, most of all where its atom is bonded to the surface. A bond here is a distance within about 0.4 Å of the sum of two covalent radii. For H that is 0.3 Å, so a line's fragment may be named without an H that bridges to the surface.", "scale": "The calculation gives only differences, so each functional is made to match one measured line of each element, which no shift depends on: Si 2p3/2 at 107.1 eV in SiH4 gas (our estimate from the 107.3 eV that Ozaki et al., 2016 give for Si 2p, which we take for the doublet's centre); C 1s at 290.84 eV in CH4 gas (as given by Wang and Chong, 2025); O 1s at 539.9 eV in H2O gas (as given by Ozaki et al., 2016); Hf 4f7/2 at 14.2 eV from the Fermi level in hafnium (as given by the X-Ray Data Booklet), with HSE06 made to match r²SCAN on HfCl4 gas instead. ", "known_errors": "Our lab check was on OH, water and small molecules on oxides, half of them on TiO₂. r²SCAN missed 14 measured shifts between two lines of one element in one sample by 0.30 eV on average, or 11% of their mean size (HSE06 by 0.31 eV and PBEsol by 0.29 eV), and by 1.1 at most, and had the right sign in 14 of the 14 of 0.2 eV or more. It missed 4 distances between lines of unlike elements by 0.34 eV on average, or 0.16% (HSE06 by 0.26 eV and PBEsol by 0.53 eV), and by 0.5 at most. That met our own marks. It had no case like this one, with such a species on this sort of substrate, so these values' errors may be larger. The scale of Hf is set in a metallic crystal, and carries over to other materials less well. On such scales r²SCAN's binding energies of gases were off from measurements by -0.1 to +0.1 eV for Sn, -1.2 to -0.3 eV for Ti, -1.1 to -0.3 eV for Cr, +0.3 to +0.4 eV for Fe and +0.2 to +0.9 eV for Co (at most 0.3%), and no other element was tested. A distance between such a line and another element's has that error too, and shifts between like compounds should be surer. On the molecules by which we chose the PAW files, r²SCAN's shifts differed on average from those of all-electron PySCF, whose whole core relaxes, by 0.18 eV for Si (7%; 6 molecules; 0.11 eV in the final-state part alone), 0.05 eV for C (1%; 10 molecules; 0.03 eV in the final-state part alone), 0.03 eV for O (2%; 8 molecules; 0.05 eV in the final-state part alone) and 0.04 eV for Hf (2%; 3 molecules; 0.25 eV in the final-state part alone). In tests on a few insulators and semiconductors, a line moved by 0.03 eV on average and 0.16 at most with the holes twice as far apart, at the same coverage (21 holes, in PBEsol); by 0.03 eV on average and 0.10 at most with a thicker slab (9 holes, in PBEsol); by 0.01 eV on average and 0.08 at most with a finer k-mesh (15 holes, in PBEsol); by 0.03 eV on average and 0.13 at most with a cutoff of 600 eV and exact projectors (9 holes, in r²SCAN). Between our thin slabs of one compound, the distance of the substrate's own lines from each other varies by up to about 0.4 eV (0.7 in SrTiO₃). No shift of a surface species from a free molecule was checked against measurements, and such a one also has the error of the face's vacuum level. The lines are for this coverage, and include the field of the species in the other cells. In three PBEsol tests outside metals, a quarter of the coverage moved a line by 0.14 to 0.37 eV, or 14 to 27% of the species' change to the vacuum level. A line also depends on its structure: bonds 0.02 Å shorter moved one molecule's Hf 4f by 0.22 eV.", "substrate": {"about": "Its own lines are of a hole on one atom near the clean slab's middle, which is only 5 Å under its outermost atoms, moved by their initial-state shifts to the mean of that element's atoms there.", "binding_energy_eV": {"Hf 4f7/2": {"r²SCAN": 21.33, "HSE06": 21.31, "PBEsol": 20.97}, "O 1s": {"r²SCAN": 535.2, "HSE06": 535.2, "PBEsol": 535.35}}, "standard_deviation_of_those_atoms'_levels_in_r²SCAN_eV": {"Hf": 0.05, "O": 0.21}, "electronic_permittivity_in_the_slab's_middle_in_r²SCAN": 4.5, "change_of_the_vacuum_level_from_the_clean_face's_in_r²SCAN_eV": -0.13}, "lines": [{"line": "Si 2p3/2", "atom": "Si1", "which_is": "Si in C3H9Si, bonded to 3 C, and to O of the surface", "atoms_like_it_with_itself": 1, "bond_lengths_ang": {"C": [1.86, 1.87, 1.88], "surface O": [1.63]}, "height_over_the_clean_face's_outermost_heavy_atom_ang": 1.4, "binding_energy_eV": {"r²SCAN": 105.39, "HSE06": 105.41, "PBEsol": 105.34}, "shifts": [{"from": "free SiMe3Cl's Si bonded to 3 C and Cl", "eV": {"r²SCAN": -1.52, "HSE06": -1.54, "PBEsol": -1.56}, "initial-state_part_in_r²SCAN_eV": -0.56, "final-state_part_in_r²SCAN_eV": -0.96}], "in_r²SCAN": {"bader_charge_without_and_with_the_hole_e": [2.91, 2.26], "species'_gain_of_bader_electrons_with_the_hole": 0.24, "correction_for_the_hole's_images_already_included_eV": 2.8}}, {"line": "C 1s", "atom": "C2", "which_is": "C in C3H9Si, bonded to 3 H and Si", "atoms_like_it_with_itself": 3, "bond_lengths_ang": {"H": [1.09, 1.09, 1.09], "Si": [1.86]}, "height_over_the_clean_face's_outermost_heavy_atom_ang": 2.8, "binding_energy_eV": {"r²SCAN": 289.09, "HSE06": 289.12, "PBEsol": 289.11}, "shifts": [{"from": "free SiMe3Cl's C bonded to 3 H and Si", "eV": {"r²SCAN": -1.06, "HSE06": -1.05, "PBEsol": -1.08}, "initial-state_part_in_r²SCAN_eV": -0.22, "final-state_part_in_r²SCAN_eV": -0.84}], "in_r²SCAN": {"bader_charge_without_and_with_the_hole_e": [-0.73, -1.38], "species'_gain_of_bader_electrons_with_the_hole": 0.09, "range_of_the_like_atoms'_initial-state_shifts_from_this_one_eV": [0.0, 0.24], "correction_for_the_hole's_images_already_included_eV": 3.0}}, {"line": "O 1s", "atom": "O3", "which_is": "surface O bonded to Hf, and to Si of the species", "atoms_like_it_with_itself": 1, "bond_lengths_ang": {"Hf": [2.0], "species Si": [1.63]}, "hydrogen_bonds": ["accepted from O, 1.96 Å from the H"], "height_over_the_clean_face's_outermost_heavy_atom_ang": 0.0, "binding_energy_eV": {"r²SCAN": 535.19, "HSE06": 535.14, "PBEsol": 535.29}, "shifts": [{"from": "the substrate's own line", "eV": {"r²SCAN": -0.02, "HSE06": -0.06, "PBEsol": -0.06}, "initial-state_part_in_r²SCAN_eV": -0.64, "final-state_part_in_r²SCAN_eV": 0.62}], "in_r²SCAN": {"bader_charge_without_and_with_the_hole_e": [-1.49, -0.87], "correction_for_the_hole's_images_already_included_eV": 2.59}}], "agreement_of_the_functionals": {"shifts_whose_sign_they_agree_on": 2, "shifts_whose_sign_they_disagree_on": 0, "other_shifts_within_0.1_eV_of_zero_in_one_or_more": 1, "their_mean_span": "0.04 eV, or 4% of the shifts' mean size"}, "clean_face's_top_atoms'_binding_energies_in_r²SCAN_eV": ["O bonded to H and Hf, 0.0 Å deep: 535.96", "O bonded to H and 2 Hf, 0.6 Å deep: 536.22", "O bonded to 3 Hf, 1.3 Å deep: 534.75", "O bonded to 3 Hf, 1.2 Å deep: 535.15", "O bonded to 4 Hf, 2.8 Å deep: 535.51", "O bonded to 3 Hf, 2.0 Å deep: 534.75", "O bonded to 3 Hf, 1.7 Å deep: 535.11", "O bonded to 3 Hf, 3.2 Å deep: 535.19"], "structure": {"about": "In Å, with z along the outward normal. The atoms with lines are numbered, and the rest of the species and the slab's nearest atoms follow.", "cell_ang": [[11.87, 0.0, 0.0], [-4.945, 11.033, 0.0], [0.0, 0.0, 25.0]], "atoms": ["Si1 0.00 0.00 0.00", "C2 -0.14 -1.30 1.33", "O3 0.35 -0.74 -1.41", "H -0.40 -0.86 2.30", "H -0.91 -2.04 1.08", "H 0.80 -1.84 1.45", "C -1.64 0.91 -0.17", "H -2.01 1.28 0.79", "H -1.52 1.79 -0.82", "H -2.42 0.25 -0.57", "C 1.35 1.23 0.40", "H 1.40 2.02 -0.36", "H 1.19 1.72 1.36", "H 2.32 0.73 0.44", "H -0.42 -2.52 -1.64", "Hf 0.63 -0.35 -3.36", "O -3.71 -0.64 -2.59", "O -0.46 1.49 -3.19", "O -2.91 2.97 -2.77", "O -1.38 -0.90 -3.45", "O 2.56 3.06 -2.59", "O 2.71 -0.73 -2.81", "Hf -2.48 0.92 -3.34", "O -0.94 -3.24 -2.05", "O -0.29 4.09 -2.05", "H -4.45 2.64 -0.89", "O 1.05 -2.31 -4.06", "H 0.23 4.84 -1.65", "Hf 0.77 3.08 -3.66"]}, "run_times": ["the ground state of a slab in VASP, in PBEsol and then r²SCAN and then HSE06, with its answer to a field (138 atoms): 4,190 s on 16 vCPUs (Intel Xeon).", "a core hole of a slab in VASP, in PBEsol and then r²SCAN and then HSE06, 3 runs (138 atoms): 1,950 to 2,494 s each on 16 vCPUs (AMD EPYC, Intel Xeon)."]}